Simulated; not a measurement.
{"formula": "Co5Ge", "space_group": "Cmmm", "property": "a calculation that gave no result", "of": {"calculation": "small strains"}, "method": {"name": "small strains, for the crystal as relaxed in r²SCAN", "program": "The DFT code for the ground state"}, "notes": ["The remaining notes are on the crystal's structure and ground state.", "r²SCAN puts the magnetic metals Cr, Fe and Co too low in energy beside many of their compounds, so one that has been made can seem unstable, most of all where that element is among its competing phases.", "r²SCAN can give a metal moments that are too large, or that the real one lacks, and can choose the wrong order."], "structure": {"cell": {"a": 3.592, "b": 10.497, "c": 3.604}, "sites": [["Co", "2a", 0, 0, 0], ["Co", "4i", 0, 0.3288, 0], ["Co", "4j", 0, 0.1718, 0.5], ["Ge", "2c", 0.5, 0, 0.5]], "relaxed_in": "r²SCAN", "starting_structure": "a calculated one from the Alexandria database"}, "ground_state": {"method": "r²SCAN", "program": "dft", "energy_above_hull_meV_per_atom": 69, "magnetic_order": "ferromagnetic"}, "notes_on_the_results": {"notes": ["A strained cell's electrons did not reach self-consistency."]}, "run_times": {"this_calculation": ["r²SCAN relaxation in a fixed cell for the elastic constants, with its SCF unconverged, 3 runs (6 atoms, 19×19×19 k-mesh, spin-polarised): 4.3 to 8.6 min each on one H100 GPU, summing to 17 min.", "r²SCAN relaxation in a fixed cell for the elastic constants, with its SCF unconverged (6 atoms, 19×19×19 k-mesh, spin-polarised): 19 min on 16 vCPUs (AMD EPYC).", "Together these used 5.0 vCPU-hours and 17 min of an H100."]}}